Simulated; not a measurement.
{"formula": "AgPd2AuF8", "space_group": "P-1", "property": "band gap and magnetic moments under pressure", "method": {"name": "r²SCAN+rVV10, from cells of slightly less and more volume with the shape and atoms relaxed, at 0 K", "program": "dft", "known_error": "In our tests of r²SCAN on nine mostly stiff crystals without moments, the gap's dE/d ln V was on average 1.0 eV from the measured one and its dE/dP 7 meV per GPa, though a soft crystal's error per GPa can be many times that, and those tests say nothing of a magnet's slopes."}, "notes": ["Its molecules, chains or layers are only weakly bound to one another, so the modulus, and any slope per GPa, is rough.", "The remaining notes are on the crystal's structure and ground state.", "Without a U, the gap in r²SCAN+rVV10 of a compound with moments on an open d shell can be several times too narrow.", "With spin–orbit coupling a gap in r²SCAN+rVV10 is usually too narrow, so it needn't be nearer the real one than the gap without.", "r²SCAN+rVV10 can choose the wrong magnetic order, or give one to a crystal that really has none."], "caution": "Some of these results are doubtful; see the notes after them.", "values": {"gap_slope_with_pressure_meV_per_GPa": -29.8, "gap_slope_with_log_volume_eV": 1.52, "least_direct_gap_slope_with_log_volume_eV": 1.22, "log_moment_slope_with_log_volume": 0.43, "hydrostatic_bulk_modulus_GPa": 51.1}, "structure": {"cell": {"a": 4.093, "b": 4.944, "c": 8.215, "alpha": 87.7, "beta": 86.74, "gamma": 87.42}, "sites": [["Ag", "1a", 0, 0, 0], ["Pd", "2i", 0.4899, 0.5046, 0.2475], ["Au", "1b", 0, 0, 0.5], ["F", "2i", 0.1062, 0.7548, 0.2968], ["F", "2i", 0.1252, 0.7338, 0.8032], ["F", "2i", 0.3895, 0.2615, 0.4411], ["F", "2i", 0.4124, 0.2512, 0.9407]], "relaxed_in": "r²SCAN+rVV10", "starting_structure": "a calculated one from the Alexandria database"}, "ground_state": {"method": "r²SCAN+rVV10", "program": "dft", "energy_above_hull_meV_per_atom": 106, "band_gap_eV": 0.11, "band_gap_with_spin_orbit_eV": 0.0, "magnetic_order": "antiferromagnetic"}, "notes_on_the_results": {"notes": ["With 1% less and more volume (steps of 0.01 in ln V), and the shape and atoms relaxed, in the same magnetic order, the pressure changes by +0.54 and −0.49 GPa, which is a bulk modulus of 51.1 GPa. Each 1% of volume changes a by 0.44%, b by 0.12% and c by 0.49%, and the angles too.", "The r²SCAN+rVV10 gap changes by −15 meV when squeezed and by +15 meV when stretched, so dE/d ln V is 1.52 eV and dE/dP is −29.8 meV per GPa.", "The least direct gap changes by −12 meV when squeezed and by +12 meV when stretched, so its dE/d ln V is 1.22 eV and its dE/dP is −23.8 meV per GPa.", "The integral of the spin density's size, which is 0.17 μB per atom, changes by −0.45% when squeezed and by +0.40% when stretched, so d ln m/d ln V is 0.43.", "Spin–orbit coupling closes the gap in r²SCAN+rVV10, so these values, which leave it out, may be far off."]}, "run_times": {"this_property": ["r²SCAN+rVV10 relaxation in a fixed cell, 11 runs (24 atoms, 120 k-points, spin-polarised): from 28 s (1 step) to 2.9 min (5 steps) on 16 vCPUs, summing to 15 min.", "r²SCAN+rVV10 single point with band energies, 3 runs (24 atoms, 120 k-points, spin-polarised): from 77 s (bands at 355 k-points) to 2.5 min (bands at 227 k-points) on 16 vCPUs (Intel Xeon), summing to 5.2 min.", "Together these used 5.4 vCPU-hours."]}}